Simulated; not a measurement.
{"formula": "Ti3Pd4Au2", "space_group": "P-1", "property": "relaxed structure and formation energy", "method": {"name": "r²SCAN", "program": "our DFT code", "known_error": "On alloys and other crystals with few anions or none in our tests, it missed measured formation enthalpies by 0.05 eV per atom and volumes by 1.5% on average. Its competing phases and elements may have used any of our builds. Put on one zero, their energies agreed within 0.13 meV per atom in nine of ten, but about one magnetic run in fifty ended in another state."}, "notes": ["A learned potential took the relaxation's first steps, and DFT finished it. No distortion of lower symmetry was looked for, except any that an order of spins or orbitals brings, so the crystal may be unstable against one.", "The values with spin–orbit coupling rest on a further run, with no atom moved and the spins started along c. All the others leave it out. In our tests on six compounds, our DFT code and VASP differed by 0.01 eV per atom on average in the coupling's effect on the formation energy.", "The hull is built from a list of measured and predicted phases of these elements, in the same method. Most of those were relaxed by a learned potential and then loosely by DFT, which in a few left the potential's cell as it was.", "In our tests the cohesive energies of 22 transition metals missed by 0.4 eV per atom on average, and a compound carries its elements' errors in proportion.", "The states at the Fermi level are averaged over about 0.1 eV.", "A label such as Ti1 counts that element's sites, in the structure's order.", "The formation energy is relative to ω-Ti (lower in r²SCAN than its usual form), fcc Pd (ferromagnetic in r²SCAN, unlike the real metal; the moments lower that metal by about 10 meV per Pd atom) and fcc Au.", "Our list of phases has no other structure of this formula, so none was compared."], "caution": "Some of these results are doubtful; see the notes after them.", "structure": {"cell": {"a": 4.826, "b": 7.64, "c": 8.166, "alpha": 71.98, "beta": 83.33, "gamma": 79.77}, "sites": [["Ti", "2i", 0.071, 0.2073, 0.4499], ["Ti", "2i", 0.2792, 0.1378, 0.8721], ["Ti", "2i", 0.3965, 0.5404, 0.779], ["Pd", "2i", 0.056, 0.5731, 0.3296], ["Pd", "2i", 0.1757, 0.3579, 0.1042], ["Pd", "2i", 0.3921, 0.9116, 0.6594], ["Pd", "2i", 0.4979, 0.3132, 0.5588], ["Au", "2i", 0.1617, 0.9779, 0.2306], ["Au", "2i", 0.2724, 0.7519, 0.0069]], "relaxed_in": "r²SCAN", "before_relaxation": {"source": "a calculated one from the Alexandria database", "space_group": "P-1", "cell": {"a": 4.866, "b": 7.705, "c": 8.215, "alpha": 72.01, "beta": 83.53, "gamma": 79.58}, "sites": [["Ti", "2i", 0.0691, 0.2073, 0.4496], ["Ti", "2i", 0.2795, 0.1392, 0.871], ["Ti", "2i", 0.3947, 0.5411, 0.7785], ["Pd", "2i", 0.0575, 0.5735, 0.3296], ["Pd", "2i", 0.1772, 0.3586, 0.1036], ["Pd", "2i", 0.3923, 0.9116, 0.6592], ["Pd", "2i", 0.4953, 0.3131, 0.5595], ["Au", "2i", 0.1614, 0.9787, 0.2299], ["Au", "2i", 0.2723, 0.7529, 0.0067]]}}, "values": {"formation_energy_eV_per_atom": -0.582, "energy_above_hull_meV_per_atom": 58, "cohesive_energy_eV_per_atom": 4.73, "band_gap_eV": 0.0, "states_at_fermi_level_per_eV_per_atom": 0.52, "unenhanced_sommerfeld_coefficient_mJ_per_K2_per_mol_of_atoms": 1.23, "density_g_per_cm3": 11.38, "volume_Å3_per_atom": 15.62, "magnetic_order": "antiferromagnetic", "kind_of_order_is_decided_in_this_method": false, "net_moment_μB_per_formula_unit": 0.0, "formation_energy_with_spin_orbit_eV_per_atom": -0.596, "band_gap_with_spin_orbit_eV": 0.0, "states_at_fermi_level_with_spin_orbit_per_eV_per_atom": 0.52, "dimensions_of_bonding": 3, "is_polar": false, "nearest_neighbours_Å": {"Ti–Pd": 2.65, "Ti–Au": 2.75}, "neighbours": {"Ti1 and Ti3": "8 Pd at 2.65 to 2.88 Å, 2 Au at 2.75 to 2.82 Å and 2 Ti at 3.07 to 3.20 Å", "Ti2": "4 Pd at 2.68 to 2.85 Å, 6 Au at 2.75 to 2.83 Å and 2 Ti at 3.07 and 3.17 Å", "Pd1": "5 Ti at 2.65 to 2.81 Å, 5 Pd at 2.69 to 3.02 Å and 2 Au at 2.75 and 3.07 Å [cuboctahedron]", "Pd2": "5 Ti at 2.69 to 2.87 Å, 3 Pd (1 at 2.75, 1 at 2.78 and 1 at 3.04 Å) and 4 Au at 2.77 to 2.97 Å [cuboctahedron]", "Pd3": "5 Ti at 2.70 to 2.88 Å, 4 Pd (1 at 2.72, 1 at 2.79 and 2 at 3.04 Å) and 3 Au (1 at 2.76, 1 at 2.78 and 1 at 2.79 Å) [cuboctahedron]", "Pd4": "5 Ti at 2.66 to 2.86 Å, 6 Pd at 2.72 to 3.04 Å and 1 Au at 2.76 Å [cuboctahedron]", "Au1 and Au2": "5 Ti at 2.75 to 2.83 Å, 5 Pd at 2.75 to 3.07 Å and 2 Au at 2.83 to 3.06 Å [cuboctahedron]"}, "lowest_mixture_of_other_formulas": [{"formula": "Ti2Pd3Au", "space_group": "P4mm", "share_of_atoms": 0.667, "formation_energy_eV_per_atom": -0.646, "structure_is_by_analogy": true}, {"formula": "TiPdAu", "space_group": "I4mm", "share_of_atoms": 0.333, "formation_energy_eV_per_atom": -0.63, "structure_is_from": "Alexandria"}], "energy_above_that_mixture_meV_per_atom": 58}, "notes_on_the_results": {"notes": ["The magnetic order is undecided, since the lowest states are too close to rank with confidence. DFT often gives a metal weak moments that the real one lacks, so this one's may not be real."]}, "run_times": {"relaxation_and_ground_state": ["The learned potential PET-MAD, first guess at the structure, which DFT may not use (18 atoms): 9 s on 4 vCPUs (AMD EPYC).", "Our DFT code, r²SCAN single point, 25 runs: from 16 s (18 atoms, 140 k-points, light settings) to 5.4 min (36 atoms, 80 k-points, spin-polarised, light settings) on 16 vCPUs, summing to 51 min.", "Our DFT code, r²SCAN relaxation (18 atoms, 150 k-points, spin-polarised, 5 steps): 2.7 min on 16 vCPUs (Intel Xeon).", "Our DFT code, r²SCAN single point with band energies (36 atoms, 180 k-points, bands at 226 k-points, spin-polarised): 8.8 min on 16 vCPUs (Intel Xeon).", "Our DFT code, r²SCAN single point with density of states (36 atoms, 36 k-points, 288-point k-mesh for the density of states, spin-polarised): 2.7 min on 16 vCPUs (Intel Xeon).", "Our DFT code, r²SCAN+SOC single point with density of states (36 atoms, 36 k-points, 288-point k-mesh for the density of states): 11 min on 16 vCPUs (Intel Xeon).", "Together these used 20 vCPU-hours."]}}